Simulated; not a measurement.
{"property": "migration barrier, by several methods", "host": "ZrO2", "host_structure": "monoclinic", "defect": "interstitial N", "charge": 3, "unpaired_electrons": 0, "definition": "The highest point of the lowest path that was found on which the guest can travel without end in at least one direction, counted from the defect's lowest form (a form is a relaxed local minimum), at a fixed charge and spin. As for diffusion in equilibrium, the path needn't pass through that form, though a guest that starts there has to get out of it first. The guest may take a host atom's site while that atom stays beside it (within 3.3 Å for the lowest form, unless the path has a lower one, and about 4.7 Å on the way, or 0.3 Å more in the larger cell). It leaves out the energy to form the defect, and any trapping at others. That path is r²SCAN's, for travel within the (1 0 0) plane. A rough first look in r²SCAN tried the charges +3, +1, −1 and −3. This one was taken as the lowest of those over part of the gap. It needn't be the stable one at a given Fermi level.", "in_every_method": "The structures are r²SCAN's, in fixed supercells on the host's r²SCAN lattice, and the other methods' values are at those. A method shares the doubts of those that it builds on. There is no zero-point, thermal or spin–orbit term, and the two functionals have no added dispersion term. The values are for supercells with no spin polarisation, and a state with opposite moments on two parts of the defect can be lower. A charged cell has a uniform background, and no correction, which would nearly cancel in a barrier.", "check_against_measurements": "The only measured barriers of interstitials in oxides were of H, Li and He in TiO₂, SnO₂ and In₂O₃. The methods agreed far better with each other than with those. The search can miss a lower form or path, which no later method would mend, and a measured barrier can include trapping or be along a harder direction.", "methods": [{"method": "r²SCAN", "program": "dft", "how": "Plane-wave PAW DFT, on the host's r²SCAN lattice, with the supercell fixed and all atoms free. Forms were relaxed from many starts and joined by climbing-image elastic bands, in r²SCAN at 420 eV, in 96 sites with one mean-value k-point. The search then went on from its low forms and hops in 240 sites with the Γ point. In all it took 193 relaxations and 160 bands in r²SCAN. r²SCAN's barrier is from single points on the deciding structures, at 520 eV with one mean-value k-point. Those runs were made earlier, and aren't among the times below.", "known_error": "It missed 5 measured barriers in oxides by 0.42 eV on average (at worst 1.16 too low).", "barrier_eV": 1.85}, {"method": "HSE06", "program": "dft", "how": "r²SCAN's value, plus the change from r²SCAN to HSE06 in self-consistent single points, in 96 sites at 520 eV with one mean-value k-point.", "known_error": "It missed 5 measured barriers in oxides by 0.44 eV on average (at worst 1.17 too low).", "barrier_eV": 1.5}, {"method": "RPA+ on r²SCAN's orbitals", "program": "dft", "how": "r²SCAN's value, plus the change from r²SCAN to exact exchange with random-phase correlation and a local short-range correction, evaluated once on r²SCAN's orbitals. That is for the whole cell of 96 sites at 500 eV, without the cores' correlation, at the one k-point (½, ½, 0).", "known_error": "It missed 5 measured barriers in oxides by 0.47 eV on average (at worst 1.16 too low). Another k-point moved its change by up to 0.24 eV in a test with a small gap, and by 0.03 or less in four others.", "barrier_eV": 1.8, "each_run_with_its_scf": ["27.6 minutes on 32 vCPUs, with 27 GiB", "26.9 minutes on 32 vCPUs, with 28 GiB"]}, {"method": "RPA+ on HSE06's orbitals", "program": "dft", "how": "HSE06's value, plus the change from HSE06 to exact exchange with random-phase correlation and a local short-range correction, evaluated once on HSE06's orbitals. That is for the whole cell of 96 sites at 500 eV, without the cores' correlation, at the one k-point (½, ½, 0).", "known_error": "It missed 5 measured barriers in oxides by 0.47 eV on average (at worst 1.16 too low). Other k-points moved its change by up to 0.05 eV in five hops in Si and Ge.", "barrier_eV": 1.78, "each_run_with_its_scf": ["36.6 minutes on 32 vCPUs, with 40 GiB", "33.4 minutes on 32 vCPUs, with 40 GiB"]}, {"method": "CCSD(T) embedded in RPA+", "program": "dft", "how": "The value in RPA+ on HSE06's orbitals, plus the change when coupled cluster with singles, doubles and perturbative triples replaces it for 42 electrons on and around 1 N, 4 O and 1 Zr, in the same cell and at the same k-point. It keeps about 8 to 11 virtual natural orbitals for each occupied one, with an MP2 correction for more. The rest of the crystal stays in RPA+.", "known_error": "It missed 5 measured barriers in oxides by 0.46 eV on average (at worst 1.13 too low). A larger region or more virtual orbitals moved it by up to 0.03 eV in five simple closed-shell hops.", "barrier_eV": 1.76, "each_run_with_its_scf_and_rpa": ["65.5 minutes on 32 vCPUs, with 40 GiB", "64.9 minutes on 32 vCPUs, with 40 GiB"]}], "warnings_in_those_runs": {"correlation_precision": "With these settings, the correlated method runs partly below double precision."}, "structures": {"about": "r²SCAN's places in the smaller cell, in Å, of the atoms near the change, at the minimum and then at the saddle, where like atoms are paired by nearness. The saddle needn't lie beside the minimum, so the arrows needn't show a single hop, and an atom's periodic image may be nearer to the guest than the place that is shown. A star marks CCSD(T)'s region.", "unit_cell_ang": [[5.154, 0.0, 0.0], [0.0, 5.226, 0.0], [-0.872, 0.0, 5.259]], "supercell_ang": [[-1.744, 0.0, 10.518], [9.436, 0.0, 5.259], [-0.872, 10.451, 5.259]], "atoms": ["N* 0.00 0.00 0.00 → -0.99 -0.50 1.26", "O* -0.28 0.87 0.87 → -0.14 0.60 1.25", "O* -0.64 -1.08 0.22 → -0.65 -1.45 0.38", "O* -1.30 -0.67 2.80 → -0.97 -0.98 2.60", "Zr* -2.43 0.00 1.16 → -2.95 0.18 0.92", "O* 2.04 -1.14 -0.63 → 2.01 -1.10 -0.64", "Zr 1.32 0.40 -2.05 → 1.34 0.39 -2.06", "O -0.40 -0.73 -2.37 → -0.38 -0.75 -2.36", "O 0.21 2.07 -1.43 → 0.10 1.89 -1.30", "Zr 0.47 0.34 3.33 → 0.59 0.40 3.31", "O 1.51 -1.16 2.00 → 1.64 -1.22 2.01", "O 2.46 1.45 -0.39 → 2.46 1.45 -0.43", "O -3.74 -1.19 2.07 → -3.71 -1.27 2.13", "Zr 1.00 2.77 0.50 → 0.90 2.62 0.51", "Zr 1.07 -2.73 0.60 → 1.05 -2.71 0.62", "O -3.09 -1.12 -0.55 → -3.25 -1.10 -0.66", "O -2.72 1.44 -0.36 → -2.83 1.57 -0.50", "O -3.15 1.54 2.29 → -3.15 1.59 2.34", "O 1.82 1.54 2.19 → 1.94 1.55 2.19", "Zr -1.63 -2.27 -1.72 → -1.62 -2.22 -1.66"]}, "run_times": ["r²SCAN single point, in the DFT code, 2 runs (97 atoms): 11 to 12 s each on 16 vCPUs (AMD EPYC).", "HSE06 single point, in the DFT code, 2 runs (97 atoms): 53 to 58 s each on 16 vCPUs (AMD EPYC).", "RPA+ single point on r²SCAN's orbitals, in the DFT code, 2 runs (97 atoms): 1,615 to 1,656 s each on 32 vCPUs (AMD EPYC).", "RPA+ single point on HSE06's orbitals, in the DFT code, 2 runs (97 atoms): 2,004 to 2,198 s each on 32 vCPUs (AMD EPYC).", "CCSD(T) within RPA+ single point on HSE06's orbitals, in the DFT code, 2 runs (97 atoms): 3,898 to 3,935 s each on 32 vCPUs (AMD EPYC)."]}